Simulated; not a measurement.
{"formula": "SrAuIn", "space_group": "Pnma", "property": "Raman spectrum", "method": {"name": "harmonic modes at Γ, from force constants by perturbation theory in r²SCAN", "program": "The DFT code, with our own scripts for the modes and their symmetries", "known_error": "In our tests on 8 metals, half of 23 measured Raman lines were met within 2.1%, but three were 13 to 15% off."}, "notes": ["The lines' areas aren't calculated.", "The k-points can move a metal's low modes far: in our tests a denser mesh raised one by half in one metal, and made a large imaginary one real in another.", "The values leave out spin–orbit coupling."], "caution": "Some of these results are doubtful; see the notes after them.", "structure": {"cell": {"a": 7.728, "b": 4.798, "c": 8.504}, "sites": [["Sr", "4c", 0.0256, 0.25, 0.1831], ["Au", "4c", 0.2834, 0.25, 0.884], ["In", "4c", 0.1548, 0.25, 0.5663]], "relaxed_in": "r²SCAN", "starting_structure": "a calculated one from the Materials Project"}, "values": {"lines_allowed_by_symmetry": 18, "strongest_line_cm-1": null, "strongest_line_percent_of_area": null, "strongest_line_efficiency_1e-9_per_cm_per_sr": null, "total_efficiency_1e-9_per_cm_per_sr": null, "lines": [{"frequency_cm-1": 35, "symmetry": "Ag", "kinetic_energy_and_motion": "Au 64%, In 25%"}, {"frequency_cm-1": 51, "symmetry": "B3g", "kinetic_energy_and_motion": "Au 79%, In 20%"}, {"frequency_cm-1": 56, "symmetry": "B1g", "kinetic_energy_and_motion": "Au 89%"}, {"frequency_cm-1": 58, "symmetry": "Ag", "kinetic_energy_and_motion": "Au 90%"}, {"frequency_cm-1": 69, "symmetry": "B2g", "kinetic_energy_and_motion": "Au 89%"}, {"frequency_cm-1": 71, "symmetry": "B2g", "kinetic_energy_and_motion": "Au 90%"}, {"frequency_cm-1": 82, "symmetry": "Ag", "kinetic_energy_and_motion": "Sr 65%, In 20%, Au 16%"}, {"frequency_cm-1": 83, "symmetry": "B1g", "kinetic_energy_and_motion": "Sr 56%, In 43%"}, {"frequency_cm-1": 92, "symmetry": "Ag", "kinetic_energy_and_motion": "Sr 51%, In 45%"}, {"frequency_cm-1": 93, "symmetry": "B2g", "kinetic_energy_and_motion": "In 57%, Sr 36%"}, {"frequency_cm-1": 103, "symmetry": "B3g", "kinetic_energy_and_motion": "Sr 70%, In 27%"}, {"frequency_cm-1": 104, "symmetry": "B2g", "kinetic_energy_and_motion": "In 81%"}, {"frequency_cm-1": 119, "symmetry": "Ag", "kinetic_energy_and_motion": "In 71%, Au 20%"}, {"frequency_cm-1": 120, "symmetry": "B3g", "kinetic_energy_and_motion": "In 53%, Sr 29%, Au 17%"}, {"frequency_cm-1": 123, "symmetry": "B2g", "kinetic_energy_and_motion": "Sr 88%"}, {"frequency_cm-1": 137, "symmetry": "Ag", "kinetic_energy_and_motion": "Sr 63%, In 32%"}, {"frequency_cm-1": 138, "symmetry": "B1g", "kinetic_energy_and_motion": "In 48%, Sr 43%"}, {"frequency_cm-1": 145, "symmetry": "B2g", "kinetic_energy_and_motion": "Sr 61%, In 38%"}], "optical_modes_by_where_symmetry_allows_them": {"Raman": "6Ag + 3B1g + 6B2g + 3B3g", "infrared": "5B1u + 2B2u + 5B3u", "neither Raman nor infrared": "3Au"}}, "ground_state": {"method": "r²SCAN", "program": "dft", "energy_above_hull_meV_per_atom": 0, "magnetic_order": "none"}, "notes_on_the_results": {"notes": ["In r²SCAN the crystal has no gap, so any laser would be in resonance.", "A separate calculation of its harmonic spectrum, by frozen waves, found no imaginary mode at its own wavevectors."]}, "run_times": {"this_property": ["r²SCAN DFPT Γ-point phonons with their ground state (12 atoms, 300 k-points): 18 min on 16 vCPUs (AMD EPYC)."]}}